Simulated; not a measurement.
{"formula": "SrRuO3", "space_group": "Cmmm", "property": "orbital make-up of the electronic states", "method": {"name": "r²SCAN, with Löwdin's projections of the states", "program": "our DFT code", "known_error": "In our tests on 61 crystals, our DFT code and VASP agreed within 0.05 eV on a centre and 1 point on a share nine times in ten, but another choice of orbitals often changes a share by 10 to 60% of itself, and typically moves a centre by 0.1 eV, or by 0.3 for an early metal's d and 0.7 for a metal's p."}, "notes": ["Our DFT code projects the states on free atoms' orbitals, made orthogonal by Löwdin's method, and our own script averages over energy, so counts and shares are approximate.", "A shell's centre is the mean energy of the middle 80% of its filled states, over all its element's atoms, and its marks are the means around their 10% and 90% points. Its count includes its share of the bonds, so a formally empty shell has one too.", "What a shell has below the lowest energy that is counted, as in the 2s bands of N, O and F, is left out, so its count can be short.", "Energies are from the Fermi level, and states are counted down to −12 eV. A shell may have gaps between its marks, so its centre is a mean and needn't be a level. Weight in a distant band can pull a mark far out, and the centre too.", "Densities of states are of both spins, and are converged to about 5%, except beside narrow peaks and in dips. Those at the Fermi level are averaged over about 0.1 eV, so beside a steep edge they take in its tail.", "The rest of the states lies in shells that aren't named, such as most elements' outer s, or in no orbital, as between the atoms. Most metals' empty p shells aren't projected on, so their neighbours' counts and shares take in part of that weight.", "The empty d shell of Sr is projected on for the shares, and not for the counts.", "The d shell of Sr is wide enough to take in part of the neighbours' states, so its weight at the Fermi level can be too high.", "The remaining notes are on the crystal's structure and ground state.", "Without a U, r²SCAN can turn an insulating oxide or halide with moments into a metal.", "r²SCAN can give a metal moments that are too large, or that the real one lacks, and can choose the wrong order."], "caution": "The crystal's structure or ground state is in some doubt; see the notes after the results.", "structure": {"cell": {"a": 5.561, "b": 11.157, "c": 3.88}, "sites": [["Sr", "4i", 0, 0.1479, 0], ["Ru", "4j", 0, 0.3881, 0.5], ["O", "4f", 0.25, 0.25, 0.5], ["O", "4h", 0.2266, 0, 0.5], ["O", "4i", 0, 0.3728, 0]], "relaxed_in": "r²SCAN", "starting_structure": "a calculated one from the Alexandria database"}, "values": {"filled_shells": {"Ru 4d": {"electrons_per_atom": 6.0, "centre_eV": -4.26, "lower_mark_eV": -7.3, "upper_mark_eV": -0.5}, "O 2p": {"electrons_per_atom": 5.0, "centre_eV": -4.37, "lower_mark_eV": -7.0, "upper_mark_eV": -1.9}}, "states_at_the_fermi_level_per_eV_per_atom": 0.27, "mean_states_per_eV_per_atom_in_ranges_from_the_fermi_level": {"−1.5 to 0 eV": 0.34, "−0.3 to 0 eV": 0.41, "0 to 0.3 eV": 0.28, "0 to 1.5 eV": 0.35}, "shares_at_the_fermi_level_percent": {"Ru 4d": 66, "O 2p": 29, "Sr 4d": 2, "the rest": 3}, "states_at_the_fermi_level_per_eV_per_atom_of_its_element": {"Sr 4d": 0.032, "Ru 4d": 0.9, "O 2p": 0.13}}, "ground_state": {"method": "r²SCAN", "program": "our DFT code", "energy_above_hull_meV_per_atom": 96, "magnetic_order": "antiferromagnetic"}, "notes_on_the_results": {"notes": ["Within 1.5 eV of the Fermi level the density of states, per eV and atom and averaged over about 0.1 eV, is highest (0.70) at +0.70 eV. It stays above half of that from +0.38 to +0.93 eV. Within 1.5 eV of the Fermi level it is lowest (0.14) at the lower end of that range.", "The remaining notes are on the crystal's structure and ground state.", "The crystal lies 96 meV per atom above another structure of this formula, one from the Materials Project in space group Pnma.", "The ground state leaves out spin–orbit coupling, which is strong on Ru, and can change or remove the moments, and with them the order and any gap."]}, "run_times": {"this_property": ["Our DFT code, r²SCAN single point with density of states, 2 runs (20 atoms, 252 k-points, 1,224-point k-mesh for the density of states, spin-polarised): 1.9 to 2.1 min each on 16 vCPUs (AMD EPYC).", "Of these, the runs added for the analysis of the shells (methods run: r²SCAN) used 30 vCPU-minutes.", "Of these, the runs added for the analysis of the Fermi level (methods run: r²SCAN) used 34 vCPU-minutes.", "A calculation may also rest on runs that weren't added for it."]}}